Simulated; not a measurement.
{"formula": "YHf2ZrN4", "space_group": "Imma", "property": "optical response and colour of a metal", "method": {"name": "r²SCAN", "program": "dft", "known_error": "In our tests on 21 metals, its reflectance near 633 nm missed the measured one by 4 percentage points in the median, but by 19 to 28 in copper, TiN and AuAl₂, and in an earlier test by 38 in VN."}, "notes": ["The spectrum is that of independent particles, without local fields or spin–orbit coupling. The free electrons' damping isn't calculated, but taken as 0.1 eV. The transitions between bands are smeared by 0.1 eV, and their lifetimes, which would smooth peaks and dips, are left out.", "A reflectance is a flat surface's at normal incidence, and the colour is that of its mirror reflection in daylight. They and ε are means over polarisations. The film is free-standing and has that mean ε, and the sunlight is AM1.5G. The sphere is far smaller than the wavelength, and a value for a range is a mean over photon energy. The dip is the lowest clear local minimum from 390 to 750 nm, and its place is only rough.", "The lowest plasmon is taken as the first energy at which ε₁ rises through zero with an ε₂ under 2, or under 5 if that zero is sharp. The strongest peak of energy loss can lie far higher."], "structure": {"cell": {"a": 6.525, "b": 6.55, "c": 9.237}, "sites": [["Y", "4c", 0.25, 0.25, 0.25], ["Hf", "4a", 0, 0, 0], ["Hf", "4d", 0.25, 0.25, 0.75], ["Zr", "4b", 0, 0, 0.5], ["N", "8h", 0, 0.0158, 0.7538], ["N", "8i", 0.2423, 0.25, 0.9924]], "relaxed_in": "r²SCAN", "starting_structure": "a calculated one from the Alexandria database"}, "values": {"unscreened_plasma_energy_of_free_electrons_eV": 6.31, "least_unscreened_plasma_energy_over_polarisations_eV": 5.95, "polarisation_of_plasmon_and_onset": "along b", "lowest_plasmon_eV": 2.85, "interband_onset_eV": null, "width_of_clear_window_above_plasmon_eV": 0.15, "reflectance_percent": {"450 nm": 53, "550 nm": 87, "633 nm": 91, "650 nm": 91}, "permittivity_at_633_nm": {"ε1": -10, "ε2": 1.8}, "dip_in_reflectance": {"wavelength_nm": 420, "reflectance_percent": 7}, "interband_ε2": {"0.5 eV": 62, "0.75 eV": 20, "1 eV": 10, "1.25 eV": 5.1, "1.5 eV": 2.8, "2 eV": 1.2, "3 eV": 1.2, "5 eV": 3.8}, "plasmonic_quality_−ε1/ε2_at_633_nm": 5.8, "colour_CIELAB": {"L*": 94, "a*": -9, "b*": 30, "C*": 32}, "sunlight_absorbed_by_an_opaque_piece_percent": 18, "daylight_through_a_10_nm_film_percent": 75, "width_of_hyperbolic_range_eV": 0.0, "absorption_of_a_small_sphere_in_water_um2_per_um3": {"400 to 700 nm": 59, "700 to 1350 nm": 1.4}, "mean_interband_ε2_from_800_to_2500_nm": 15}, "ground_state": {"method": "r²SCAN", "program": "dft", "energy_above_hull_meV_per_atom": 41, "magnetic_order": "none"}, "notes_on_the_results": {"notes": ["The free electrons' plasma energy is 6.31 eV (6.0 along a, 6.8 along b and 6.1 along c). The plasmon is given for light polarised along b, where the crystal conducts best. With the transitions between bands, the lowest plasmon lies at 2.85 eV, where that polarisation's ε₁ rises through zero and ε₂, with the free electrons' part, is 0.63. By axis, the lowest plasmons are: 2.87 eV along a, 2.85 eV along b and 2.87 eV along c.", "For light polarised along b, the ε₂ of the transitions between bands is already over 1 at 0.3 eV, the lowest energy that is looked at, so no onset is given. But it falls under 1 higher up. Counting only energies below 5 eV, it stays there longest from 1.63 eV, and that stretch ends at 3.00 eV. It stays under 1 from the plasmon up to 3.00 eV, which is a clear window of 0.15 eV.", "At 633 nm, depending on the polarisation, it reflects 90% along a, 93% along b and 90% along c, a contrast of 4 points by the unrounded values.", "Between 0.5 and 5 eV, a small sphere of it in water absorbs with its most prominent peak at 2.48 eV, where its cross-section for each volume is 275 μm² per μm³ and ε is −3.3 + 0.74i for the polarisation that absorbs most. The sphere's plasmon needs ε₁ near −3.5 and a small ε₂."]}, "run_times": {"this_property": ["r²SCAN single point with independent-particle optics (16 atoms, 300 k-points, 150-point k-mesh for the optics, 201 bands, k·p interpolation between the k-points): 2.3 min on 4 vCPUs (AMD EPYC)."]}}